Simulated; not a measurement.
{"formula": "LiH2AsO4", "space_group": "Pna2_1", "property": "phonon spectrum", "method": {"name": "harmonic phonons by finite displacements in r²SCAN", "program": "The DFT code for the forces and phonopy 4.13 for the interpolation, with our own scripts for the force constants and sums", "known_error": "In our tests of r²SCAN on insulators without moments, the highest optical frequency at Γ, without any longitudinal shift, was typically 1.3% from the measured one (91 crystals) and the entropy at 298 K 1.2% (62), with nine in ten within about 6 and 4%, but one soft polar mode was 30% too low."}, "notes": ["The force constants are from frozen waves at 8 distinct wavevectors, on a superlattice that is at least 12 Å across.", "The LO–TO splitting is from Born charges and ε∞ found by perturbation theory with r²SCAN.", "The optical frequencies at Γ are without the shift of the longitudinal modes.", "The sums over the modes are given whether or not the crystal survives to each temperature, and leave out anharmonicity and thermal expansion.", "An instability between the calculated wavevectors could be missed, as could a weak one to a uniform strain.", "The Debye temperature is that of a Debye spectrum with the same mean frequency, and can lie far from the usual one, which rests on the sound waves.", "The dispersion's lines are in the reciprocal axes of the conventional cell, and run from Γ up to the wave that doubles the primitive cell. A point with * is interpolated, which is least sure for the lowest branches, and can make a real mode imaginary. At ζ = 0 the longitudinal modes have their shift for that direction. Only the lowest and the highest modes are listed, and … stands for the rest.", "Wavevectors q are in the reciprocal axes of the conventional cell.", "The remaining notes are on the crystal's structure and ground state.", "The gap in r²SCAN is typically 20 to 30% too narrow, by our tests."], "structure": {"cell": {"a": 6.401, "b": 7.711, "c": 7.308}, "sites": [["Li", "4a", 0.0182, 0.2148, 0], ["H", "4a", 0.016, 0.8786, 0.0574], ["H", "4a", 0.0168, 0.3633, 0.3276], ["As", "4a", 0.1976, 0.5799, 0.1739], ["O", "4a", 0.0596, 0.0114, 0.5971], ["O", "4a", 0.0785, 0.3808, 0.2001], ["O", "4a", 0.0778, 0.691, 0.0097], ["O", "4a", 0.2191, 0.6864, 0.3694]], "relaxed_in": "r²SCAN", "starting_structure": "a measured one from the Crystallography Open Database"}, "values": {"has_imaginary_modes": false, "highest_frequency_cm-1": 2884, "optical_frequencies_at_gamma_cm-1": [68, 69, 75, 87, 89, 102, 103, 106, 115, 125, 126, 128, 150, 157, 158, 172, 193, 205, 218, 221, 225, 261, 270, 281, 283, 288, 290, 292, 295, 308, 317, 323, 335, 346, 366, 367, 371, 386, 409, 419, 419, 439, 440, 442, 448, 457, 460, 478, 482, 497, 500, 511, 537, 730, 739, 741, 751, 763, 765, 765, 767, 819, 843, 845, 846, 857, 868, 869, 877, 895, 898, 900, 920, 972, 976, 981, 985, 1296, 1297, 1307, 1311, 1312, 1316, 1319, 1329, 2598, 2601, 2621, 2672, 2736, 2776, 2793, 2854], "highest_longitudinal_frequency_at_gamma_cm-1": 2884, "frequencies_at_zone_boundary_cm-1": {"q = (0, 0, 1/2)": [48, 48, 53, 53, 72, 72, 88, 88, 108, 108, 108, 108, 125, 125, 142, 142, 155, 155, 163, 163, 218, 218, 223, 223, 273, 273, 284, 284, 289, 289, 304, 304, 311, 311, 339, 339, 348, 348, 385, 385, 388, 388, 411, 411, 440, 440, 453, 453, 474, 474, 480, 480, 505, 505, 515, 515, 735, 735, 747, 747, 766, 766, 768, 768, 835, 835, 851, 851, 857, 857, 871, 871, 899, 899, 922, 922, 976, 976, 999, 999, 1300, 1300, 1303, 1303, 1317, 1317, 1322, 1322, 2609, 2609, 2684, 2684, 2784, 2784, 2826, 2826], "q = (0, 1/2, 0)": [52, 52, 54, 54, 73, 73, 96, 96, 101, 101, 104, 104, 122, 122, 133, 133, 154, 154, 184, 184, 210, 210, 219, 219, 263, 263, 278, 278, 293, 293, 302, 302, 318, 318, 328, 328, 360, 360, 382, 382, 409, 409, 413, 413, 442, 442, 454, 454, 470, 470, 478, 478, 497, 497, 527, 527, 735, 735, 746, 746, 767, 767, 771, 771, 829, 829, 844, 844, 863, 863, 877, 877, 900, 900, 916, 916, 978, 978, 981, 981, 1297, 1297, 1310, 1310, 1312, 1312, 1339, 1339, 2614, 2614, 2659, 2659, 2752, 2752, 2852, 2852], "q = (1/2, 0, 0)": [52, 52, 63, 63, 75, 75, 81, 81, 97, 97, 115, 115, 127, 127, 142, 142, 158, 158, 180, 180, 208, 208, 223, 223, 270, 270, 290, 290, 294, 294, 317, 317, 319, 319, 329, 329, 344, 344, 362, 362, 376, 376, 416, 416, 437, 437, 449, 449, 471, 471, 494, 494, 515, 515, 521, 521, 739, 739, 759, 759, 764, 764, 767, 767, 830, 830, 855, 855, 858, 858, 885, 885, 895, 895, 909, 909, 974, 974, 988, 988, 1299, 1299, 1307, 1307, 1315, 1315, 1321, 1321, 2599, 2599, 2642, 2642, 2763, 2763, 2856, 2856], "q = (1/2, 1/2, 1/2)": [54, 54, 59, 59, 79, 79, 81, 81, 99, 99, 108, 108, 132, 132, 148, 148, 172, 172, 174, 174, 209, 209, 213, 213, 272, 272, 277, 277, 303, 303, 308, 308, 313, 313, 342, 342, 353, 353, 366, 366, 400, 400, 406, 406, 441, 441, 448, 448, 463, 463, 477, 477, 514, 514, 515, 515, 738, 738, 743, 743, 764, 764, 771, 771, 840, 840, 847, 847, 863, 863, 874, 874, 900, 900, 917, 917, 982, 982, 982, 982, 1302, 1302, 1304, 1304, 1316, 1316, 1323, 1323, 2604, 2604, 2648, 2648, 2806, 2806, 2821, 2821], "q = (0, 1/2, 1/2)": [55, 55, 63, 63, 78, 78, 94, 94, 105, 105, 107, 107, 121, 121, 138, 138, 142, 142, 184, 184, 199, 199, 221, 221, 269, 269, 284, 284, 285, 285, 306, 306, 324, 324, 327, 327, 358, 358, 392, 392, 404, 404, 407, 407, 444, 444, 449, 449, 462, 462, 482, 482, 502, 502, 515, 515, 736, 736, 747, 747, 762, 762, 774, 774, 838, 838, 842, 842, 860, 860, 873, 873, 896, 896, 924, 924, 975, 975, 992, 992, 1300, 1300, 1302, 1302, 1322, 1322, 1325, 1325, 2599, 2599, 2675, 2675, 2765, 2765, 2854, 2854], "q = (1/2, 0, 1/2)": [56, 56, 56, 56, 82, 82, 82, 82, 105, 105, 105, 105, 134, 134, 134, 134, 174, 174, 174, 174, 214, 214, 214, 214, 277, 277, 277, 277, 301, 301, 301, 301, 329, 329, 329, 329, 360, 360, 360, 360, 392, 392, 392, 392, 447, 447, 447, 447, 476, 476, 476, 476, 516, 516, 516, 516, 744, 744, 744, 744, 765, 765, 765, 765, 843, 843, 843, 843, 869, 869, 869, 869, 909, 909, 909, 909, 983, 983, 983, 983, 1302, 1302, 1302, 1302, 1320, 1320, 1320, 1320, 2628, 2628, 2628, 2628, 2810, 2810, 2810, 2810], "q = (1/2, 1/2, 0)": [58, 58, 58, 58, 75, 75, 84, 84, 99, 99, 108, 108, 133, 133, 144, 144, 159, 159, 175, 175, 209, 209, 218, 218, 275, 275, 281, 281, 297, 297, 305, 305, 326, 326, 332, 332, 348, 348, 361, 361, 390, 390, 415, 415, 449, 449, 450, 450, 473, 473, 477, 477, 506, 506, 524, 524, 742, 742, 743, 743, 765, 765, 775, 775, 830, 830, 850, 850, 857, 857, 880, 880, 905, 905, 906, 906, 979, 979, 982, 982, 1301, 1301, 1308, 1308, 1315, 1315, 1322, 1322, 2617, 2617, 2625, 2625, 2784, 2784, 2840, 2840]}, "dispersion_cm-1": {"(ζ, 0, 0)": {"ζ = 0": [0, 0, 0, 68, 69, 75, 87, 89, 103, 103, 106, 115, 125, 126, 128, 150, 158, "…", 2675, 2736, 2793, 2854, 2856], "ζ = 1/4*": [31, 35, 48, 65, 66, 81, 84, 86, 97, 108, 108, 118, 123, 127, 135, "…", 2663, 2744, 2784, 2855, 2857], "ζ = 1/2": [52, 52, 63, 63, 75, 75, 81, 81, 97, 97, 115, 115, 127, 127, 142, 142, 158, 158, 180, 180, 208, 208, 223, 223, 270, 270, 290, 290, 294, 294, "…", 1321, 1321, 2599, 2599, 2642, 2642, 2763, 2763, 2856, 2856]}, "(0, ζ, 0)": {"ζ = 0": [0, 0, 0, 68, 69, 75, 87, 90, 102, 103, 106, 115, 125, 128, 128, 150, 157, "…", 2673, 2736, 2776, 2793, 2884], "ζ = 1/4*": [28, 29, 47, 67, 70, 71, 86, 95, 100, 104, 106, 111, 122, 126, 133, "…", 2667, 2742, 2763, 2819, 2876], "ζ = 1/2": [52, 52, 54, 54, 73, 73, 96, 96, 101, 101, 104, 104, 122, 122, 133, 133, 154, 154, 184, 184, 210, 210, 219, 219, 263, 263, 278, 278, 293, 293, "…", 1339, 1339, 2614, 2614, 2659, 2659, 2752, 2752, 2852, 2852]}, "(0, 0, ζ)": {"ζ = 0": [0, 0, 0, 68, 69, 75, 89, 89, 102, 103, 106, 115, 126, 126, 128, 150, 157, "…", 2693, 2776, 2790, 2793, 2854], "ζ = 1/4*": [28, 30, 48, 64, 68, 78, 85, 88, 99, 107, 107, 112, 125, 127, 130, "…", 2691, 2779, 2789, 2804, 2846], "ζ = 1/2": [48, 48, 53, 53, 72, 72, 88, 88, 108, 108, 108, 108, 125, 125, 142, 142, 155, 155, 163, 163, 218, 218, 223, 223, 273, 273, 284, 284, 289, 289, "…", 1322, 1322, 2609, 2609, 2684, 2684, 2784, 2784, 2826, 2826]}}, "density_of_states": {"bin_width_cm-1": 200, "percent_of_modes": [21, 23, 15, 8, 17, 0, 8, 0, 0, 0, 0, 0, 0, 6, 2]}, "mean_frequency_cm-1": 710, "mean_frequency_by_element_cm-1": {"Li": 405, "H": 1563, "As": 313, "O": 458}, "debye_temperature_of_the_mean_frequency_K": 1361, "widest_gap_cm-1": 1251, "branch_groups": [{"branches": 24, "range_cm-1": [0, 232], "kinetic_energy_percent": {"O": 66, "As": 29}}, {"branches": 20, "range_cm-1": [261, 424], "kinetic_energy_percent": {"O": 65, "Li": 22, "As": 11}}, {"branches": 12, "range_cm-1": [436, 537], "kinetic_energy_percent": {"Li": 55, "O": 39}}, {"branches": 8, "range_cm-1": [730, 776], "kinetic_energy_percent": {"O": 80, "As": 15}}, {"branches": 12, "range_cm-1": [819, 924], "kinetic_energy_percent": {"O": 54, "H": 35, "As": 11}}, {"branches": 4, "range_cm-1": [972, 1008], "kinetic_energy_percent": {"H": 83, "O": 15}}, {"branches": 8, "range_cm-1": [1296, 1347], "kinetic_energy_percent": {"H": 93}}, {"branches": 4, "range_cm-1": [2598, 2693], "kinetic_energy_percent": {"H": 93}}, {"branches": 4, "range_cm-1": [2736, 2884], "kinetic_energy_percent": {"H": 93}}], "zero_point_energy_meV_per_atom": 132.0, "vibrational_free_energy_meV_per_atom": {"50 K": 132, "100 K": 130, "200 K": 123, "298 K": 110, "600 K": 43, "1000 K": -93}, "vibrational_entropy_J_per_K_mol_atoms": {"50 K": 1.5, "100 K": 4.4, "200 K": 10.1, "298 K": 15.1, "600 K": 27.0, "1000 K": 37.7}, "isochoric_heat_capacity_J_per_K_mol_atoms": {"50 K": 2.7, "100 K": 5.9, "200 K": 10.9, "298 K": 14.2, "600 K": 19.5, "1000 K": 22.0}, "isochoric_specific_heat_at_298_K_J_per_g_K": 0.769, "mean_on_site_force_constant_N_per_m": {"Li": 72, "H": 184, "As": 833, "O": 337}, "rms_displacement_along_one_axis_at_298_K_Å": {"Li": 0.126, "H": 0.166, "As": 0.106, "O": 0.136}, "rms_displacement_along_one_axis_at_0_K_Å": {"Li": 0.084, "H": 0.126, "As": 0.042, "O": 0.068}, "rms_displacement_by_axis_at_298_K_Å": {"Li": {"a": 0.128, "b": 0.124, "c": 0.128}, "H": {"a": 0.172, "b": 0.162, "c": 0.163}, "As": {"a": 0.114, "b": 0.102, "c": 0.101}, "O": {"a": 0.15, "b": 0.128, "c": 0.13}}}, "ground_state": {"method": "r²SCAN", "program": "dft", "energy_above_hull_meV_per_atom": 5, "magnetic_order": "none"}, "notes_on_the_results": {"notes": ["The zone's boundary is listed only where a wave doubles the cell. The softest mode there has 50% of its kinetic energy on As and 45% on O, and moves the atoms mostly along a. O moves furthest."]}, "run_times": {"this_property": ["r²SCAN single point (32 atoms, 32 k-points): 23 s on 4 vCPUs (AMD EPYC).", "r²SCAN single point, 216 runs: from 6 s (32 atoms, 32 k-points) to 31 s (64 atoms, 16 k-points) on 16 vCPUs, summing to 49 min.", "r²SCAN DFPT permittivity and Born charges with their ground state (32 atoms, 36 k-points, further k-points of its own for the field's response): 19 s on 16 vCPUs (AMD EPYC).", "phonopy, phonon spectrum and thermal properties from given force constants (32 atoms): 8 s on 4 vCPUs (AMD EPYC).", "phonopy, phonon density of states from given force constants (32 atoms): 4 s on 4 vCPUs (AMD EPYC).", "phonopy, phonon dispersion from given force constants (32 atoms): 2 s on 4 vCPUs (AMD EPYC).", "Together these used 13 vCPU-hours."]}}